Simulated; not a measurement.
{"formula": "AcRuPN", "space_group": "P4/nmm", "property": "Bader charges", "method": {"name": "r²SCAN, with Bader's analysis of the density", "program": "our DFT code", "known_error": "In our tests on over 100 crystals, our DFT code's and VASP's mean charges of an element differed by 0.01 e in the median, and by about 0.3 e at most, in perchlorates, where our DFT code's match a calculation with all the electrons."}, "notes": ["A Bader charge is not an oxidation state: in a salt it's usually smaller, and in an alloy it also counts how the atoms share the space.", "Our own script averages the atoms' charges, and gives any maximum of the density on a bond between two like atoms of a non-metal or metalloid to those atoms.", "Electrons between the atoms, as in an electride, count as an atom's unless the density has a maximum there.", "The values leave out spin–orbit coupling."], "structure": {"origin_choice": 2, "cell": {"a": 4.048, "c": 8.212}, "sites": [["Ac", "2c", 0.25, 0.25, 0.3296], ["Ru", "2a", 0.75, 0.25, 0], ["P", "2c", 0.25, 0.25, 0.8576], ["N", "2c", 0.25, 0.25, 0.6483]], "relaxed_in": "r²SCAN", "starting_structure": "a calculated one from the Alexandria database"}, "values": {"mean_charges_e": {"Ac": 1.89, "Ru": -0.28, "P": 0.4, "N": -2.02}, "mean_basin_volumes_Å3": {"Ac": 22.9, "Ru": 16.3, "P": 11.9, "N": 16.2}}, "ground_state": {"method": "r²SCAN", "program": "our DFT code", "energy_above_hull_meV_per_atom": 0, "magnetic_order": "none"}, "run_times": {"this_property": ["Our DFT code, r²SCAN single point with Bader charges (8 atoms, 648 k-points): 38 s on 4 vCPUs (Intel Xeon)."]}}